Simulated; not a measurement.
{"formula": "Ba3Al(BO3)3", "space_group": "R-3", "property": "point defect", "of": {"defect": "K on Ba's site"}, "method": {"name": "DD-RSH-CAM supercell at one k-point, with the atoms held where r²SCAN left them after a search in PBEsol, and corrected for its size", "program": "VASP 6.6.1, with our DFT code for the band gap and the permittivities, and pydefect 0.10.1 for the correction", "known_error": "Four deep acceptors' levels were 0.4 to 1.2 eV deeper than measured."}, "notes": ["Charges from +1 to −1 were calculated, in a supercell of 128 atoms whose images lie 12.6 Å apart. There, at one mean-value k-point, away from Γ, VASP relaxed eight defect structures with PBEsol, and then, with r²SCAN, the best at each charge that the defect held. A relaxation stops, often at its first step in the second functional, once it is predicted to gain under 4 meV more in the first or 8 meV in the second, and that gain is counted. One that runs out of steps may have up to 50 meV left. The size correction (after Kumagai and Oba) uses a static permittivity of 10.1 to 10.5 by axis.", "Only the nearest neighbours are listed, so longer bonds may be left out.", "In our tests on nine oxides of Zn, Cd or main-group metals, DD-RSH-CAM's gap was always wider than the measured one, by 0.7 eV on average. So this gap may be too wide, and levels may lie nearer one edge or both than is given.", "The remaining notes are on the crystal's structure and ground state.", "The gap in r²SCAN is typically 20 to 30% too narrow, by our tests."], "caution": "Some of these results are doubtful; see the notes after them.", "structure": {"cell": {"a": 12.593, "c": 9.005}, "sites": [["Ba", "18f", 0.0377, 0.4717, 0.3012], ["Al", "3a", 0, 0, 0], ["Al", "3b", 0, 0, 0.5], ["B", "18f", 0.051, 0.173, 0.2333], ["O", "18f", 0.0153, 0.2562, 0.1935], ["O", "18f", 0.0268, 0.8914, 0.1315], ["O", "18f", 0.044, 0.1422, 0.3821]], "relaxed_in": "r²SCAN", "starting_structure": "a guess, made by putting other elements into another crystal's structure, and relaxing or resizing it with learned potentials"}, "values": {"host_band_gap_eV": 8.27, "stable_charges": [0, -1], "further_charges_may_be_stable": true, "transition_levels": [{"charges": "0/-1", "above_valence_band_eV": 2.07, "below_conduction_band_eV": 6.19}]}, "ground_state": {"method": "r²SCAN", "program": "our DFT code", "energy_above_hull_meV_per_atom": 2, "magnetic_order": "none"}, "notes_on_the_results": {"notes": ["VASP then ran DD-RSH-CAM on three of the defect's structures and on the perfect cell, with the atoms held. Those are the states that were stable in r²SCAN or might become so, and the hybrid hasn't tested any other charge. The valence-band top is the perfect cell's highest level, moved by r²SCAN's step from its k-point to the true top, and the gap of 8.3 eV is DD-RSH-CAM's by our DFT code. DD-RSH-CAM's share of exact exchange falls from 100% at short range to 31% at long range, which is the inverse of the crystal's electronic permittivity, and is half way between at 0.3 Å.", "As the Fermi level rises through the gap, the defect's charge goes from 0 to −1. (0/−1) lies 2.07 eV above the valence-band top and 6.19 eV below the conduction-band bottom. No positive state was found to be stable in the gap (but no starting structure put a second hole into the first one's distortion).", "Counting from the valence-band top, the study from r²SCAN's energies, in HSE06's gap of 6.3 eV, has (0/−1) at 1.35 eV. That puts (0/−1) 4.99 eV below HSE06's conduction-band bottom. That study's energy at a charge of 0 isn't plain r²SCAN's, whose self-interaction tends to spread a carrier. The trapped hole's energy is taken from its orbital, as calculated in the same structure without that carrier.", "At a charge of −1, it has 9 O at 2.76 to 2.99 Å and 3 B at 3.01 to 3.15 Å, where Ba had 9 O at 2.72 to 2.96 Å and 3 B at 3.00 to 3.18 Å. At a charge of 0, with one unpaired electron and 70% of the atoms' spin on one O, it has 9 O at 2.78 to 2.92 Å and 3 B at 2.98 to 3.14 Å, where Ba had 9 O at 2.72 to 2.96 Å and 3 B at 3.00 to 3.18 Å.", "At a charge of 0, DD-RSH-CAM leaves a force of 1.8 eV/Å, net of any in the perfect cell, on an atom, so that state might gain up to some tenths of an eV by relaxing. With self-interaction taken out, the study in r²SCAN traps a hole 1.35 eV from the valence-band top, at a charge of 0. Methods can differ by half an eV or more on such a carrier, even on one structure."]}, "run_times": {"this_property": ["Our DFT code, r²SCAN DFPT permittivity and Born charges with their ground state (32 atoms, 3×3×3 k-mesh, further k-points of its own for the field's response): 15 s on 16 vCPUs (AMD EPYC).", "Our DFT code, RPA@r²SCAN dielectric matrix at one q-point with its ground state (32 atoms, 1 k-point, 1,720 empty bands, 150 eV screening cutoff): 66 s on 16 vCPUs (Intel Xeon).", "Our DFT code, DD-RSH-CAM single point (32 atoms, 3×3×3 k-mesh): 1.8 min on 16 vCPUs (Intel Xeon).", "Our DFT code, DD-RSH-CAM's screened stand-in single point with band energies (32 atoms, 3×3×3 k-mesh, bands at 1 k-point): 2.0 min on 16 vCPUs (Intel Xeon).", "Our DFT code, r²SCAN single point (32 atoms, 3×3×3 k-mesh): 16 s on 4 vCPUs (AMD EPYC).", "Our DFT code, HSE06 single point with band energies (32 atoms, 3×3×3 k-mesh, bands at 1 k-point): 84 s on 16 vCPUs (AMD EPYC).", "Our DFT code, r²SCAN single point with band energies (32 atoms, 54 k-points, bands at 4 k-points): 10 s on 16 vCPUs (AMD EPYC).", "Our DFT code, r²SCAN DFPT Γ-point phonons, permittivity and Born charges with their ground state (32 atoms, 3×3×3 k-mesh, further k-points of its own for the field's response): 43 s on 16 vCPUs (AMD EPYC).", "pydefect, finite-size charge corrections, 18 runs: 2 to 3 s each on 4 vCPUs, summing to 44 s.", "Its runs, timed or not, include those on the perfect crystal, and the semilocal search for the defect's structures."]}}